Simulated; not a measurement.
{"formula": "TaNbS4", "space_group": "P-6m2", "property": "band gap", "method": {"name": "HSE06, without phonons or spin–orbit coupling", "program": "dft", "known_error": "In our tests HSE06 left no gap in two magnets that are measured to have one of about 1 eV or more."}, "notes": ["The calculation keeps the crystal's symmetry, so it could miss a gap that needs orbitals or charges to order, or atoms to pair.", "Spin–orbit coupling, which is left out, can open a gap in a partly filled 4d or 5d shell.", "An atomic sphere holds only a third to three quarters of a 4d or 5d ion's spin.", "The remaining notes are on the crystal's structure and ground state.", "r²SCAN+rVV10 can give a metal moments that are too large, or that the real one lacks, and can choose the wrong order."], "caution": "The crystal's structure or ground state is in some doubt; see the notes after the results.", "values": {"band_gap_eV": 0.0, "sizes_of_the_largest_moments_within_atomic_spheres_μB": {"Nb": 0.53, "Ta": 0.37}}, "structure": {"cell": {"a": 3.335, "c": 12.322}, "sites": [["Ta", "1a", 0, 0, 0], ["Nb", "1d", "1/3", "2/3", 0.5], ["S", "2g", 0, 0, 0.3733], ["S", "2h", "1/3", "2/3", 0.126]], "relaxed_in": "r²SCAN+rVV10", "starting_structure": "a calculated one from the Open Quantum Materials Database"}, "ground_state": {"method": "r²SCAN+rVV10", "program": "dft", "energy_above_hull_meV_per_atom": 7, "band_gap_eV": 0.0, "band_gap_with_spin_orbit_eV": 0.0, "magnetic_order": "ferromagnetic", "kind_of_order_is_decided_in_this_method": false}, "notes_on_the_results": {"notes": ["It isn't counted as a half-metal in HSE06: the minority spin has a gap of 0.70 eV, but the Fermi level lies at or beyond its upper edge.", "The remaining notes are on the crystal's structure and ground state.", "The crystal lies 7 meV per atom above another structure of this formula, one from our own calculations in space group Pm.", "The magnetic order is undecided, since the lowest states are too close to rank with confidence."]}, "run_times": {"this_property": ["HSE06 single point with band energies, 2 runs (6 atoms, 192 k-points, bands at 7 k-points, spin-polarised): 38 to 43 s each on 16 vCPUs.", "PBEsol+U single point, 4 runs (6 atoms, 50 k-points, spin-polarised): 6 to 12 s each on 4 vCPUs, summing to 34 s.", "PBEsol+U search for the lowest filling of the orbitals (6 atoms, 50 k-points, spin-polarised, light settings): 53 s on 4 vCPUs (AMD EPYC).", "Together these used 27 vCPU-minutes."]}}